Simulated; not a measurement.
{"formula": "Cs2KMo3F12", "space_group": "R-3m", "property": "refractive index and optical absorption", "method": {"name": "r²SCAN+U by independent particles, moved to HSE06's gap, without excitons, local fields, phonons or spin–orbit coupling", "program": "dft", "known_error": "We have no test on magnets, and in our tests on 54 other crystals with direct gaps over 1.2 eV, it missed the refractive index measured below the gap by 3% on average."}, "notes": ["In a magnet one shift for all transitions is crude, and those within an ion's own shell, which colour many such crystals, are missing.", "The onsets share the error of HSE06's gap. In our one test on a magnet of a 4d or 5d metal HSE06's gap was about 2 eV wider than the measured one, and in 44 magnetic insulators of 3d metals it missed by 0.7 eV on average.", "The remaining notes are on the crystal's structure and ground state.", "The gap in r²SCAN+U may be too narrow, but a U on Mo or W can also open a gap in a crystal that is really a metal.", "r²SCAN+U can choose the wrong magnetic order, or give one to a crystal that really has none."], "caution": "Some of these results are doubtful; see the notes after them.", "structure": {"cell": {"a": 7.824, "c": 19.1}, "sites": [["Cs", "6c", 0, 0, 0.3808], ["K", "3a", 0, 0, 0], ["Mo", "9d", 0.5, 0, 0.5], ["F", "18h", 0.1324, 0.8676, 0.1542], ["F", "18h", 0.1538, 0.8462, 0.7277]], "relaxed_in": "r²SCAN+U (U = 2.7 eV on Mo)", "starting_structure": "a calculated one from the Alexandria database"}, "values": {"refractive_index_at_long_wavelengths": 1.55, "electronic_permittivity": 2.4, "refractive_index_at_589_nm": 1.56, "refractive_index_at_589_nm_by_polarisation": {"across c": 1.55, "along c": 1.59}, "birefringence_at_long_wavelengths": 0.035, "birefringence_at_589_nm": 0.036, "abbe_number": 50, "onset_of_direct_absorption_at_1_per_μm_eV": 4.46, "onset_above_band_gap_eV": 1.16, "onset_of_direct_absorption_at_10_per_μm_eV": 7.44, "direct_absorption_at_589_nm_per_μm": 0, "efficiency_of_an_ideal_solar_cell_0.5_μm_thick_by_direct_absorption_percent": 0.1}, "ground_state": {"method": "r²SCAN+U", "program": "dft", "energy_above_hull_meV_per_atom": 10, "magnetic_order": "ferrimagnetic", "kind_of_order_is_decided_in_this_method": false}, "notes_on_the_results": {"notes": ["Every transition is moved down by 0.20 eV, which makes the least direct gap 3.32 eV, as in HSE06. The band gap in HSE06 is 3.30 eV, and without a phonon or the flip of a spin nothing is absorbed between the two.", "The transition across r²SCAN+U's least direct gap, at Γ, is forbidden or nearly so: its Kane energy 2|p|²/m is under 0.01 eV. No transition at that point up to 3.0 eV higher has a mean Kane energy of 1 eV.", "Direct absorption that is under 1 per μm, but can still matter in a thick piece, begins at the least direct gap of 3.32 eV.", "Some polarisation reaches 1 per μm at 4.34 eV, and at 6.55 eV all of them do, a spread of 2.21 eV. By axis, it is first reached at 4.40 eV across c and 6.55 eV along c. In between, the strongest absorption falls back to 1.3 per μm, at 6.26 eV.", "Up to 10 eV, the mean ε₂, smoothed by 0.1 eV, has peaks of 0.25 at 4.9 eV and 1.7 at 7.8 eV.", "The order of its spins splits polarisations that the given structure makes alike, so the spread of the onsets is unsure, and the birefringence may owe something to that order.", "The remaining notes are on the crystal's structure and ground state.", "The magnetic order is undecided, since the lowest states are too close to rank with confidence.", "The gap depends on the order: in r²SCAN+U and on the same k-points, another state, with opposed spins and no net moment, has a gap that is 0.33 eV wider."]}, "run_times": {"this_property": ["HSE06 single point with band energies (18 atoms, 16 k-points, bands at 3 k-points, spin-polarised): 56 s on 16 vCPUs (Intel Xeon).", "PBEsol+U single point (18 atoms, 2×2×2 k-mesh, spin-polarised): 13 s on 4 vCPUs (Intel Xeon).", "HSE06 single point (18 atoms, 16 k-points, spin-polarised): 18 s on 16 vCPUs (Intel Xeon).", "r²SCAN+U single point with independent-particle optics (18 atoms, 128 k-points, 160 bands, k·p interpolation between the k-points, spin-polarised): 2.8 min on 16 vCPUs (Intel Xeon).", "r²SCAN+U single point with independent-particle optics (18 atoms, 128 k-points, 1 k-point for the optics, 51 empty bands, spin-polarised): 57 s on 16 vCPUs (Intel Xeon).", "Together these used 80 vCPU-minutes."]}}